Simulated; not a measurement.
{"formula": "SrPd2S4", "space_group": "P2_1/m", "property": "refractive index and optical absorption", "method": {"name": "r²SCAN by independent particles, moved to HSE06's gap, without excitons, local fields, phonons or spin–orbit coupling", "program": "dft", "known_error": "In our tests on 54 crystals with direct gaps over 1.2 eV, it missed the refractive index measured below the gap by 3% on average, while Abbe numbers were about a quarter too high, and absorption near the edge was often only half the measured."}, "notes": ["The onsets share the error of HSE06's gap. In our tests on nine compounds of Pd, Pt or Ir without moments, none an oxide, fluoride or chloride, HSE06 missed the measured gap by 0.3 eV on average, either way.", "Coordinates of k are in the reciprocal axes of the conventional cell."], "caution": "Some of these results are doubtful; see the notes after them.", "structure": {"cell": {"a": 6.554, "b": 6.784, "c": 7.04, "beta": 108.08}, "sites": [["Sr", "2e", 0.3024, 0.25, 0.5035], ["Pd", "2a", 0, 0, 0], ["Pd", "2e", 0.522, 0.25, 0.0105], ["S", "2e", 0.0361, 0.25, 0.7827], ["S", "2e", 0.8091, 0.25, 0.4994], ["S", "4f", 0.3701, 0.0083, 0.1585]], "relaxed_in": "r²SCAN", "starting_structure": "a calculated one from the Open Quantum Materials Database"}, "values": {"refractive_index_at_long_wavelengths": 2.95, "electronic_permittivity": 8.69, "refractive_index_at_589_nm": 3.73, "refractive_index_at_589_nm_by_polarisation": {"at 10° from c": 3.62, "along b": 3.69, "at 28° from a": 3.89}, "birefringence_at_long_wavelengths": 0.1, "birefringence_at_589_nm": 0.269, "abbe_number": null, "onset_of_direct_absorption_at_1_per_μm_eV": 2.06, "onset_above_band_gap_eV": 0.33, "onset_of_direct_absorption_at_10_per_μm_eV": 2.3, "direct_absorption_at_589_nm_per_μm": 1.6, "efficiency_of_an_ideal_solar_cell_0.5_μm_thick_by_direct_absorption_percent": 17.8}, "ground_state": {"method": "r²SCAN", "program": "dft", "energy_above_hull_meV_per_atom": 38, "magnetic_order": "none"}, "notes_on_the_results": {"notes": ["Every transition is moved up by 0.69 eV, which makes the least direct gap 1.95 eV, as in HSE06. The band gap in HSE06 is 1.72 eV, and without phonons nothing is absorbed between the two.", "The transition across r²SCAN's least direct gap, at the zone-boundary point k = (0.5, 0, −0.5), is forbidden or nearly so: its Kane energy 2|p|²/m is under 0.01 eV. The first transition at that point whose mean Kane energy is 1 eV or more lies 1.22 eV higher.", "Some polarisation reaches 1 per μm at 2.01 eV, and at 2.22 eV all of them do, a spread of 0.22 eV. The first polarisation lies nearly perpendicular to the bc plane and the last at 5° from c, 76° apart.", "Up to 9 eV, the mean ε₂, smoothed, has peaks of 12 at 3.1 eV and 6.4 at 6.3 eV.", "Light of 589 nm lies above the direct gap, so the index there is the real part of a complex one, which we haven't tested and which can change fast with the wavelength. The mean index rises by 0.5800 from 656 to 486 nm, for an Abbe number of 4.7, which doesn't count, since the crystal absorbs at or near those wavelengths.", "Sunlight (AM1.5G) offers 21.8 mA/cm² above the band gap of 1.72 eV, of which a film 500 nm thick on a mirror, with no reflection at its front, absorbs 13.7 by direct transitions. With only the radiative loss of a perfect absorber with that gap, a film's efficiency would be 17.8%.", "The remaining notes are on the crystal's structure and ground state.", "At its size, the gap in r²SCAN is typically 20 to 40% too narrow, by our tests, and can be under half the real one."]}, "run_times": {"this_property": ["HSE06 single point with band energies (14 atoms, 48 k-points, bands at 7 k-points): 40 s on 16 vCPUs (AMD EPYC).", "r²SCAN single point with independent-particle optics, 2 runs (14 atoms, 60 k-points): 29 s (1 k-point for the optics, 51 empty bands) and 9.2 min (87 empty bands) on 4 vCPUs (AMD EPYC).", "Together these used 49 vCPU-minutes."]}}